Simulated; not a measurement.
{"formula": "RhCuZn2", "space_group": "P4/mmm", "property": "optical response and colour of a metal", "method": {"name": "r²SCAN", "program": "dft", "known_error": "In our tests on 21 metals, its reflectance near 633 nm missed the measured one by 4 percentage points in the median, but by 19 to 28 in copper, TiN and AuAl₂, and in an earlier test by 38 in VN."}, "notes": ["The spectrum is that of independent particles, without local fields or spin–orbit coupling. The free electrons' damping isn't calculated, but taken as 0.1 eV. The transitions between bands are smeared by 0.1 eV, and their lifetimes, which would smooth peaks and dips, are left out.", "A reflectance is a flat surface's at normal incidence, and the colour is that of its mirror reflection in daylight. They and ε are means over polarisations. The film is free-standing and has that mean ε, and the sunlight is AM1.5G. The sphere is far smaller than the wavelength, and a value for a range is a mean over photon energy. The dip is the lowest clear local minimum from 390 to 750 nm, and its place is only rough.", "r²SCAN puts the filled d bands of Cu too high, so any transitions from them begin too low, in a true metal by some tenths of an eV.", "The lowest plasmon is taken as the first energy at which ε₁ rises through zero with an ε₂ under 2, or under 5 if that zero is sharp. The strongest peak of energy loss can lie far higher. Over 8 eV ε₁ often grazes zero, so the plasmon can be many eV wide, and another zero could have counted. Its energy hasn't been tested against measurement."], "structure": {"cell": {"a": 3.842, "c": 3.492}, "sites": [["Rh", "1a", 0, 0, 0], ["Cu", "1c", 0.5, 0.5, 0], ["Zn", "2e", 0, 0.5, 0.5]], "relaxed_in": "r²SCAN", "starting_structure": "a calculated one from the Open Quantum Materials Database"}, "values": {"unscreened_plasma_energy_of_free_electrons_eV": 5.12, "least_unscreened_plasma_energy_over_polarisations_eV": 4.74, "polarisation_of_plasmon_and_onset": "along c", "lowest_plasmon_eV": 13.82, "interband_onset_eV": null, "reflectance_percent": {"450 nm": 50, "550 nm": 50, "633 nm": 48, "650 nm": 48}, "permittivity_at_633_nm": {"ε1": 2.1, "ε2": 16}, "dip_in_reflectance": {"wavelength_nm": 660, "reflectance_percent": 48}, "interband_ε2": {"0.5 eV": 31, "0.75 eV": 43, "1 eV": 34, "1.25 eV": 23, "1.5 eV": 17, "2 eV": 16, "3 eV": 13, "5 eV": 9.1}, "colour_CIELAB": {"L*": 76, "a*": -2, "b*": -1, "C*": 2}, "sunlight_absorbed_by_an_opaque_piece_percent": 42, "daylight_through_a_10_nm_film_percent": 26, "width_of_hyperbolic_range_eV": 0.0, "absorption_of_a_small_sphere_in_water_um2_per_um3": {"400 to 700 nm": 17, "700 to 1350 nm": 6.7}, "mean_interband_ε2_from_800_to_2500_nm": 31}, "ground_state": {"method": "r²SCAN", "program": "dft", "energy_above_hull_meV_per_atom": 0, "magnetic_order": "none"}, "notes_on_the_results": {"notes": ["The free electrons' plasma energy is 5.12 eV (4.7 across c and 5.8 along c). The plasmon is given for light polarised along c, where the crystal conducts best. That polarisation's ε₁ first rises through zero at 1.71 eV, but with an ε₂ of 12 that is too damped to count as a plasmon. The lowest zero that is sharp, or has little loss, is the plasmon at 13.82 eV.", "Up to 8 eV, the mean ε₂ of the transitions between bands has local peaks of 43 at 0.8 eV and 18 at 2.4 eV. For light polarised along c, the ε₂ of the transitions between bands is already over 1 at 0.3 eV, the lowest energy that is looked at, so no onset is given. A clear window, in which it stays under 1 just above the plasmon, is looked for only where the plasmon lies under 5 eV.", "At 633 nm, depending on the polarisation, it reflects 49% across c and 46% along c, a contrast of 4 points by the unrounded values.", "The absorption of a small sphere of it in water has no strong, clear peak between 0.5 and 5 eV, but rises to 58 μm² per μm³ by 5 eV. The sphere's plasmon needs ε₁ near −3.5 and a small ε₂.", "From 3.65 eV to 4.88 eV, ε₁ is negative for one polarisation and positive for another, and that is the widest of several such stretches. But to count as hyperbolic it has to be larger in size than ε₂ in both, and no such range is 0.05 eV wide. Within that stretch it comes nearest at 4.77 eV, where ε is 1.6 + 10i across c and −1.4 + 9.0i along c."]}, "run_times": {"this_property": ["r²SCAN single point with independent-particle optics (4 atoms, 1,134 k-points, 23 empty bands, k·p interpolation between the k-points): 3.8 min on 4 vCPUs (AMD EPYC)."]}}